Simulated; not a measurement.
{"material": "A free film of polar orthorhombic (Pca2₁) ZrO2 with (100) faces, 6 layers of cations thick, in a 1×2 cell, at its crystal's own lattice, bare, doped with 1 × (2 N for O and 1 O vacancy) in the cell", "series": ["A free film of ZrO2, 6 layers of cations thick, with 4 in each, at its crystal's own lattice, doped with 1 × (2 N for O and 1 O vacancy) in the cell. What changes is the phase and its face.", "A free film of a compound in the phase polar orthorhombic (Pca2₁) with (100) faces, 6 layers of cations thick, in a 1×2 cell, at its crystal's own lattice, bare, doped with 1 × (2 N for O and 1 O vacancy) in the cell. What changes is the compound.", "A free film of polar orthorhombic (Pca2₁) ZrO2 with (100) faces, 6 layers of cations thick, in a 1×2 cell, at its crystal's own lattice, bare, doped with 1 × (a dopant's neutral group) in the cell. What changes is the dopant."], "method": "Plane-wave PAW DFT in VASP 6.6.1, with static nuclei and a 600 eV cutoff, on a neutral periodic film of Zr24O45N2 with 14 Å of vacuum and a dipole correction. It was cut from the crystal's r²SCAN+rVV10 structure (indexed on a cell of 5.273, 5.062 and 5.085 Å at 90.0°, 90.0° and 90.0°), with a face of 5.062 × 10.169 Å at 90.0°. Energies are on a 2×1 k-mesh that is shifted off Γ. Levels are on a 2×1 one with Γ, which can miss a band's edge, and so are HSE06's energies, as differences from r²SCAN+rVV10's. One-shot HSE06 is HSE06's energy and levels on r²SCAN+rVV10's orbitals, without self-consistency. There is no vibrational energy, substrate or electrode. The cell has 24 cation sites, 4 in each layer, so the dopants aren't dilute. At each depth the learned potential PET-MAD, with an electrostatic term of ours, searched their sites and surroundings, from the undoped film's r²SCAN+rVV10 structure. The dopants stay in the named layers of cations, or for an anion beside them, and anything that only balances their charge may lie about a layer further. The middle is only 2 layers under a face's, so it isn't the bulk. It is both central layers, which dopants may share, so the sign of the vacuum's step there can depend on which the search took. r²SCAN+rVV10 relaxed the lowest few, with every atom free and steps from PET-MAD, and the other functionals' values are single points on the lowest that keeps the phase, or failing that the lowest. For the solution energy the undoped film takes up 2 NH3 and gives off 3 H2O, with molecules as free ones at 0 K. By our own mark, a doped film keeps its phase if the bonds of the half of its cations that lie furthest from the dopants are, as vectors, within 0.16 Å of the undoped film's on average.", "known_errors": ["r²SCAN+rVV10's segregation energies, against 4 estimated from annealed surfaces (Y in ZrO2 and Al2O3, Ca in MgO and Mg in Al2O3): 143% off on average (our mark is 50%), and 3 are too large in size; 4 of 4 have the right sign. This missed our marks. Their trends across dopants, and the solution energies, are unchecked.", "The crystals' ionisation energies in HSE06, one-shot or self-consistent, against 9 from photoemission on oxides and GaN: 7% off on average (our mark is 10%), and 3 are too large in size; the changes between them are 71% off (mark 50%), and 24 of 27 go the right way. This missed our marks.", "A search with twice the effort, from another seed, found a lower form, by over 0.05 eV a cell, in 3 of 35 of the dopants' depths that keep their phase. The largest gain was 1.05 eV a cell, or 70% of their mean solution energy.", "In PBEsol, Quantum ESPRESSO's energies for each area differ from VASP's by 1.1% on average, in 82 of our bare films.", "On average over the 319 of our bare ZrO2 films that had both, one-shot HSE06 differs from self-consistent HSE06 by 0.2% in the energy for each area, +0.05 eV (+0.6%) in the ionisation energy and +0.12 eV (+2.4%) in the gap.", "A dopant's own empty level may be further off. One-shot gaps are wider than self-consistent ones by 10% in TiO2, 32% in CeO2, and within 5% of them in our other compounds that had both.", "A doped film often has several nearly tied forms, and which is lowest can change the vacuum's step by 1 eV, or as much as its whole size."], "doubts": ["Some of these results are doubtful; see the notes after them."], "thickness_at_the_crystal's_density_nm": 1.58, "segregation_energy_eV_per_N": {"about": "The film's energy with the dopants there, over that with them in its middle.", "in the top layer": {"r²SCAN+rVV10": -0.332, "r²SCAN": -0.322, "PBEsol": -0.306, "LDA": -0.343, "one-shot HSE06": -0.356, "methods_agree_on_the_sign": "yes"}, "in the second layer": {"r²SCAN+rVV10": -0.214, "r²SCAN": -0.208, "PBEsol": -0.234, "LDA": -0.246, "one-shot HSE06": -0.272, "methods_agree_on_the_sign": "yes"}}, "about_the_edges": "Against the vacuum beside each face. The film's own edges are its last filled and first empty levels, wherever in the film they lie.", "the_undoped_film's_own_edges_eV": {"r²SCAN+rVV10": {"top": {"ionisation_energy": 7.57, "electron_affinity": 3.57}, "bottom": {"ionisation_energy": 7.57, "electron_affinity": 3.57}, "gap": 4.01}, "one-shot HSE06": {"top": {"ionisation_energy": 8.34, "electron_affinity": 3.12}, "bottom": {"ionisation_energy": 8.34, "electron_affinity": 3.12}, "gap": 5.21}}, "about_the_sites": "Coordinations are Hoppe's effective ones, with their weighted bond lengths, and charges are Bader's. A vacancy's place is the undoped film's O site that is left over when the others are paired with the doped film's anions. Those often move so that two or more sites share the vacancy, and another of them, a few Å away, could then as well have been given.", "with_the_dopants": {"in the top layer": {"search": "PET-MAD relaxed 832 starts, of which 210 left the phase, and r²SCAN+rVV10 relaxed 4. Of PET-MAD's starts, 2 came from the forms that like dopants or hosts take. The others ended -0.38 (out of the phase), -0.35 (out of the phase) and +0.02 eV from this one.", "r²SCAN+rVV10_change_in_the_bonds_far_from_them_A": 0.01, "that_change_in_each_layer_from_the_top_A": [0.51, 0.17, 0.04, 0.01, 0.0, 0.0], "solution_energy_eV_per_N": {"r²SCAN+rVV10": 3.001, "r²SCAN": 2.955, "PBEsol": 2.598, "LDA": 2.755, "one-shot HSE06": 2.673, "methods_agree_on_the_sign": "yes"}, "change_from_the_undoped_film_in_the_top's_vacuum_over_the_bottom's_eV": {"r²SCAN+rVV10": -0.58, "r²SCAN": -0.59, "PBEsol": -0.55, "LDA": -0.54}, "the_film's_own_edges_eV": {"r²SCAN+rVV10": {"top": {"ionisation_energy": 6.67, "electron_affinity": 3.32}, "bottom": {"ionisation_energy": 7.25, "electron_affinity": 3.9}, "gap": 3.35}, "one-shot HSE06": {"top": {"ionisation_energy": 7.28, "electron_affinity": 3.0}, "bottom": {"ionisation_energy": 7.86, "electron_affinity": 3.58}, "gap": 4.28}}, "r²SCAN+rVV10_sites": [{"what": "N", "depth_under_the_top_layer_A": 1.45, "as": "1 N on 4 cations at 2.12 Å, -1.64 e"}, {"what": "N", "depth_under_the_top_layer_A": 0.94, "distances_to_those_before_A": [2.75], "as": "1 N on 4 cations at 2.19 Å, -1.71 e"}, {"what": "O vacancy", "depth_under_the_top_layer_A": -0.93, "distances_to_those_before_A": [4.44, 2.95]}]}, "in the second layer": {"search": "PET-MAD relaxed 823 starts, of which 296 left the phase, and r²SCAN+rVV10 relaxed 4. The others ended -0.11 (out of the phase), +0.00 and +0.30 eV from this one.", "r²SCAN+rVV10_change_in_the_bonds_far_from_them_A": 0.06, "that_change_in_each_layer_from_the_top_A": [0.6, 0.49, 0.18, 0.07, 0.04, 0.02], "solution_energy_eV_per_N": {"r²SCAN+rVV10": 3.12, "r²SCAN": 3.069, "PBEsol": 2.67, "LDA": 2.853, "one-shot HSE06": 2.757, "methods_agree_on_the_sign": "yes"}, "change_from_the_undoped_film_in_the_top's_vacuum_over_the_bottom's_eV": {"r²SCAN+rVV10": 0.18, "r²SCAN": 0.18, "PBEsol": 0.15, "LDA": 0.16}, "the_film's_own_edges_eV": {"r²SCAN+rVV10": {"top": {"ionisation_energy": 7.3, "electron_affinity": 3.75}, "bottom": {"ionisation_energy": 7.12, "electron_affinity": 3.57}, "gap": 3.55}, "one-shot HSE06": {"top": {"ionisation_energy": 7.9, "electron_affinity": 3.3}, "bottom": {"ionisation_energy": 7.72, "electron_affinity": 3.12}, "gap": 4.59}}, "r²SCAN+rVV10_sites": [{"what": "N", "depth_under_the_top_layer_A": 1.49, "as": "1 N on 4 cations at 2.12 Å, -1.66 e"}, {"what": "N", "depth_under_the_top_layer_A": 3.96, "distances_to_those_before_A": [4.03], "as": "1 N on 4 cations at 2.14 Å, -1.72 e"}, {"what": "O vacancy", "depth_under_the_top_layer_A": 1.49, "distances_to_those_before_A": [3.24, 2.5]}]}, "in the middle": {"search": "PET-MAD relaxed 1043 starts, of which 667 left the phase, and r²SCAN+rVV10 relaxed 4. Of PET-MAD's starts, 1 came from the forms that like dopants or hosts take. The others ended -0.32 (out of the phase), +0.03 and +0.06 (out of the phase) eV from this one.", "r²SCAN+rVV10_change_in_the_bonds_far_from_them_A": 0.12, "that_change_in_each_layer_from_the_top_A": [0.02, 0.03, 0.1, 0.39, 0.4, 0.3], "solution_energy_eV_per_N": {"r²SCAN+rVV10": 3.333, "r²SCAN": 3.277, "PBEsol": 2.904, "LDA": 3.098, "one-shot HSE06": 3.03, "methods_agree_on_the_sign": "yes"}, "change_from_the_undoped_film_in_the_top's_vacuum_over_the_bottom's_eV": {"r²SCAN+rVV10": 0.15, "r²SCAN": 0.15, "PBEsol": 0.13, "LDA": 0.13}, "the_film's_own_edges_eV": {"r²SCAN+rVV10": {"top": {"ionisation_energy": 7.2, "electron_affinity": 3.79}, "bottom": {"ionisation_energy": 7.03, "electron_affinity": 3.63}, "gap": 3.41}, "one-shot HSE06": {"top": {"ionisation_energy": 7.79, "electron_affinity": 3.35}, "bottom": {"ionisation_energy": 7.63, "electron_affinity": 3.19}, "gap": 4.44}}, "r²SCAN+rVV10_sites": [{"what": "N", "depth_under_the_top_layer_A": 9.1, "as": "1 N on 4 cations at 2.13 Å, -1.67 e"}, {"what": "N", "depth_under_the_top_layer_A": 6.34, "distances_to_those_before_A": [2.77], "as": "1 N on 4 cations at 2.15 Å, -1.68 e"}, {"what": "O vacancy", "depth_under_the_top_layer_A": 9.06, "distances_to_those_before_A": [3.79, 4.48]}]}}, "r²SCAN+rVV10_structure_with_the_dopants_in_the_top_layer": {"cell_A": [[5.062, 0.0, 0.0], [0.0, 10.169, 0.0], [0.0, 0.0, 29.5]], "fractional_positions": {"O": "0.5411 0.4831 0.7629; 0.0420 0.2749 0.7568; 0.4433 0.0007 0.7563; 0.9586 0.5512 0.7031; 0.9433 0.0391 0.6964; 0.5346 0.2389 0.6924; 0.4687 0.0075 0.6658; 0.0087 0.2809 0.6637; 0.9307 0.8014 0.6609; 0.0532 0.5482 0.6073; 0.0556 0.0432 0.6061; 0.5328 0.2536 0.5942; 0.5247 0.7506 0.5925; 0.5293 0.0021 0.5799; 0.5228 0.5025 0.5784; 0.0459 0.2918 0.5689; 0.0492 0.7950 0.5687; 0.9408 0.5445 0.5159; 0.9426 0.0449 0.5158; 0.4640 0.2510 0.5032; 0.4649 0.7516 0.5025; 0.4681 0.0007 0.4905; 0.4679 0.5012 0.4898; 0.9411 0.7941 0.4782; 0.9389 0.2954 0.4777; 0.0505 0.0432 0.4255; 0.0503 0.5430 0.4254; 0.5259 0.2504 0.4136; 0.5254 0.7506 0.4135; 0.5233 0.0001 0.3994; 0.5228 0.5000 0.3990; 0.0493 0.7909 0.3885; 0.0502 0.2910 0.3883; 0.9550 0.0338 0.3344; 0.9552 0.5336 0.3342; 0.4774 0.2498 0.3255; 0.4773 0.7499 0.3254; 0.4785 0.9988 0.3055; 0.4787 0.4988 0.3053; 0.9599 0.7773 0.2986; 0.9595 0.2774 0.2985; 0.9980 0.0102 0.2423; 0.9982 0.5104 0.2421; 0.4897 0.7471 0.2371; 0.4893 0.2467 0.2371", "Zr": "0.2402 0.1407 0.7231; 0.7720 0.3793 0.7220; 0.3264 0.5882 0.7198; 0.6672 0.9015 0.7123; 0.7313 0.6335 0.6386; 0.7541 0.1342 0.6365; 0.2515 0.8695 0.6276; 0.2698 0.3844 0.6250; 0.2612 0.1233 0.5472; 0.2588 0.6269 0.5460; 0.7298 0.8760 0.5371; 0.7331 0.3750 0.5364; 0.7341 0.1250 0.4567; 0.7342 0.6254 0.4563; 0.2599 0.8743 0.4470; 0.2606 0.3742 0.4469; 0.2569 0.1256 0.3659; 0.2564 0.6256 0.3658; 0.7357 0.8743 0.3573; 0.7361 0.3742 0.3572; 0.7390 0.1281 0.2735; 0.7393 0.6281 0.2735; 0.2527 0.8729 0.2687; 0.2526 0.3730 0.2686", "N": "0.4492 0.7522 0.6873; 0.5041 0.4879 0.6703"}}, "notes_on_the_results": {"doubts": ["The film with the dopants in the top layer is only metastable. Another, in which the bonds far from them change by 0.52 Å, lies 0.38 eV a cell lower in r²SCAN+rVV10. No barrier towards the lower film was calculated, so this one may only rest on a shoulder on the way there.", "The film with the dopants in the second layer is only metastable. Another, in which the bonds far from them change by 0.38 Å, lies 0.11 eV a cell lower in r²SCAN+rVV10. No barrier towards the lower film was calculated, so this one may only rest on a shoulder on the way there.", "PET-MAD hasn't shown that the film with the dopants in the second layer returns to its phase with the host's own atoms put back, so its values may include a lasting rearrangement of the host.", "The film with the dopants in the middle is only metastable. Another, in which the bonds far from them change by 0.25 Å, lies 0.32 eV a cell lower in r²SCAN+rVV10. No barrier towards the lower film was calculated, so this one may only rest on a shoulder on the way there.", "With the dopants in the middle, the bonds of a face's layer change by 0.30 Å, though the film passes our mark, so the values that count from it include that rearrangement.", "The undoped film may have such a lower form too, whether or not its own record has found one, so this doesn't show that the dopants cause it."]}, "run_times": ["a crystal's r²SCAN+rVV10 relaxation in VASP, with steps from PET-MAD (12 atoms): 1,361 s on 16 vCPUs (AMD EPYC).", "a search of the faces with the learned potential PET-MAD, 4 runs (36 to 72 atoms): 157 to 364 s each on 16 vCPUs (AMD EPYC, Intel Xeon).", "a film's r²SCAN+rVV10 relaxation in VASP, with steps from PET-MAD, 17 runs (36 to 72 atoms): 689 to 2,364 s each on 16 vCPUs (AMD EPYC, Intel Xeon).", "a search of the dopants' sites with the learned potential PET-MAD, 12 runs (71 atoms): 341 to 837 s each on 32 vCPUs (AMD EPYC, Intel Xeon).", "a search of the dopants' sites with the learned potential PET-MAD, 2 runs (71 atoms): 20 to 105 s each on 8 vCPUs (AMD EPYC, Intel Xeon).", "a film's single points in VASP, in r²SCAN+rVV10, r²SCAN, PBEsol and the LDA, with Bader's charges by critic2, 4 runs (71 to 72 atoms): 1,329 to 1,913 s each on 16 vCPUs (AMD EPYC).", "a film's one-shot HSE06 single point in VASP, after one in r²SCAN+rVV10, 4 runs (71 to 72 atoms): 955 to 1,255 s each on 16 vCPUs (AMD EPYC).", "a crystal's single points in VASP, in r²SCAN+rVV10, r²SCAN, PBEsol and the LDA, with Bader's charges by critic2 (24 atoms): 497 s on 8 vCPUs (AMD EPYC).", "a crystal's one-shot HSE06 single point in VASP, after one in r²SCAN+rVV10 (24 atoms): 267 s on 16 vCPUs (AMD EPYC).", "a molecule's r²SCAN+rVV10 relaxation in VASP, and its single points in the other functionals, 2 runs (3 to 4 atoms): 344 to 457 s each on 16 vCPUs (AMD EPYC, Intel Xeon)."]}